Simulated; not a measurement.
{"formula": "Li2RuBr6", "space_group": "P-31m", "property": "band gap and magnetic moments under pressure", "method": {"name": "r²SCAN+rVV10, from cells of slightly less and more volume with the shape and atoms relaxed, at 0 K", "program": "dft", "known_error": "In our tests of r²SCAN on nine mostly stiff crystals without moments, the gap's dE/d ln V was on average 1.0 eV from the measured one and its dE/dP 7 meV per GPa, though a soft crystal's error per GPa can be many times that, and those tests say nothing of a magnet's slopes."}, "notes": ["Its molecules, chains or layers are only weakly bound to one another, so the modulus, and any slope per GPa, is rough.", "The remaining notes are on the crystal's structure and ground state.", "Without a U, the gap in r²SCAN+rVV10 of a compound with moments on an open d shell can be several times too narrow.", "r²SCAN+rVV10 can choose the wrong magnetic order, or give one to a crystal that really has none."], "caution": "Some of these results are doubtful; see the notes after them.", "structure": {"cell": {"a": 6.502, "c": 6.132}, "sites": [["Li", "2c", "1/3", "2/3", 0], ["Ru", "1a", 0, 0, 0], ["Br", "6k", 0.3124, 0, 0.237]], "relaxed_in": "r²SCAN+rVV10", "starting_structure": "a calculated one, made by putting other elements into a structure from the Materials Project or the Crystallography Open Database and relaxing it with the learned potential PET-OMat"}, "values": {"gap_slope_with_pressure_meV_per_GPa": -82.8, "gap_slope_with_log_volume_eV": 1.31, "least_direct_gap_slope_with_log_volume_eV": 1.32, "log_moment_slope_with_log_volume": 0.31, "hydrostatic_bulk_modulus_GPa": 15.8}, "ground_state": {"method": "r²SCAN+rVV10", "program": "dft", "energy_above_hull_meV_per_atom": 0, "band_gap_eV": 0.24, "magnetic_order": "antiferromagnetic"}, "notes_on_the_results": {"notes": ["With 1% less and more volume (steps of 0.01 in ln V), and the shape and atoms relaxed, in the same magnetic order, the pressure changes by +0.16 and −0.15 GPa, which is a bulk modulus of 15.8 GPa. Each 1% of volume changes a by 0.22% and c by 0.55%.", "The r²SCAN+rVV10 gap changes by −13 meV when squeezed and by +13 meV when stretched, so dE/d ln V is 1.31 eV and dE/dP is −82.8 meV per GPa.", "The gap stays direct, so the least direct gap has nearly the same slope.", "The integral of the spin density's size, which is 0.23 μB per atom, changes by −0.32% when squeezed and by +0.30% when stretched, so d ln m/d ln V is 0.31.", "Its elastic constants didn't settle whether the structure is mechanically stable, and these results are for it with its symmetry kept.", "The remaining notes are on the crystal's structure and ground state.", "In its magnetic order, a distortion strains the crystal by up to 0.5% and shifts atoms by up to 0.01 Å, which is averaged out in the structure that is given.", "The ground state leaves out spin–orbit coupling, which is strong on Ru, and can change or remove the moments, and with them the order and any gap."]}, "run_times": {"this_property": ["r²SCAN+rVV10 relaxation in a fixed cell, 7 runs (18 atoms, 96 k-points, spin-polarised): from 18 s (1 step) to 60 s (4 steps) on 16 vCPUs (Intel Xeon), summing to 4.6 min.", "r²SCAN+rVV10 single point with band energies, 2 runs (18 atoms, 96 k-points, spin-polarised): 30 s (bands at 78 k-points) and 46 s (bands at 105 k-points) on 16 vCPUs (Intel Xeon).", "Together these used 94 vCPU-minutes."]}}